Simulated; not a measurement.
{"formula": "MnB", "space_group": "Pnma", "property": "relaxed structure and ground state", "method": {"name": "LAK", "program": "VASP 6.6.1", "in_general": "The crystal is relaxed with density functional theory in VASP, a plane-wave PAW code, using LAK, a meta-GGA functional, with spin. DFT starts from a learned potential's guess (PET-MAD or PET-OMat) where that lies near the starting structure, and from the starting structure too where the guess goes far. A few collinear magnetic orders are tried wherever a moment survives, and the relaxation keeps the starting symmetry unless such an order lowers it. All this is at 0 K, for perfectly ordered crystals, without zero-point energy, spin–orbit coupling, a Hubbard U or long-range dispersion forces. VASP gives the energies, forces and stresses, and our own optimiser moves the atoms and the cell, with the stress corrected for the finite cutoff."}, "structure": {"cell": {"a": 5.671, "b": 2.954, "c": 4.19}, "sites": [["Mn", "4c", 0.1761, 0.25, 0.1217], ["B", "4c", 0.0321, 0.25, 0.6128]], "relaxed_in": "LAK", "starting_structure": "a measured one from the Crystallography Open Database", "before_relaxation": {"space_group": "Pnma", "cell": {"a": 5.563, "b": 2.977, "c": 4.147}, "sites": [["Mn", "4c", 0.1759, 0.25, 0.1208], ["B", "4c", 0.0341, 0.25, 0.6128]]}}, "values": {"volume_Å3_per_atom": 8.77, "density_g_per_cm3": 6.22, "formation_energy_eV_per_atom": -0.29, "band_gap_eV": 0.0, "magnetic_order": "ferromagnetic", "net_spin_moment_μB_per_formula_unit": 2.37, "largest_atomic_spin_moment_μB": 2.51}, "measured": ["Measured at 300 K: a = 5.563 Å, b = 2.977 Å and c = 4.147 Å (Bocarsly et al., Chemistry of Materials, 2019; COD 4003013). The relaxed volume is 2.2% larger. In the measured cell, the relaxed fractional coordinates put every atom within 0.02 Å of its measured place."], "notes_on_the_results": {"notes": ["Relaxed MnB: space group Pnma, 8 atoms in the primitive cell, 8.77 Å³ per atom, 6.22 g/cm³", "Neighbours: Mn has 7 B at 2.19 to 2.28 Å and 10 Mn at 2.68 to 3.03 Å. B has 2 B at 1.79 Å (111° apart) and 7 Mn at 2.19 to 2.28 Å.", "Formation energy: −0.290 eV per atom, from antiferromagnetic δ-Mn (space group Im-3m, not its usual form) and α-rhombohedral B (space group R-3m).", "Magnetism: ferromagnetic, with a net moment of 2.37 μB per formula unit (μ₀M = 1.577 T). The moments within atomic spheres, whose radii are about 0.4 of each atom's shortest bond and so grow with it, are Mn 2.51, B −0.12 μB.", "This is the lowest state found from 19 collinear starts. On the structure relaxed from parallel spins, rougher runs with fewer k-points give the states these energies in meV per Mn, by the share of Mn–Mn pairs that are opposed: parallel, 0; 1/4 at 2.67 Å, half at 2.69 Å and 1/4 at 3.02 Å, +88; none at 2.67 Å, half at 2.69 Å and half at 3.02 Å, +89; half at 2.67 Å, half at 2.69 Å and none at 3.02 Å, +114; all at 2.67 Å, none at 2.69 Å and all at 3.02 Å, +138. With each relaxed and with the full k-points, the best other state of short period lies 61 meV per Mn higher. An order that turns over less often, as with two layers up and two down, or unevenly, as with one spin in four, lies closer to parallel spins, at +54 meV per Mn with the full k-points, but isn't counted as the best other state. The list leaves out further states, from +166 up.", "Band gap (LAK): none, so it is a metal. The density of states at the Fermi level, averaged over about 0.1 eV, is 0.41 per eV per atom. Its spin polarisation is 6%, in favour of the minority spin."]}, "run_times": {"this_calculation": ["VASP, LAK single point, 14 runs (8 atoms, light settings): from 68 s (72 k-points, spin-polarised) to 4.0 min (360 k-points, spin-polarised) on 4 vCPUs (AMD EPYC), summing to 43 min.", "VASP, LAK single point, 13 runs (spin-polarised): from 3.5 min (8 atoms, 630 k-points) to 33 min (32 atoms, 168 k-points) on 16 vCPUs, summing to 1.9 h.", "The learned potential PET-OMat, finite-difference Hessian to precondition DFT's relaxation, 7 runs: from 7 s (8 atoms) to 13 s (32 atoms) on 4 vCPUs, summing to 72 s.", "VASP, LAK relaxation, 6 runs (spin-polarised): from 4.7 min (8 atoms, 280 k-points, 5 steps) to 26 min (16 atoms, 144 k-points, 5 steps) on 16 vCPUs, summing to 92 min.", "VASP, LAK relaxation (32 atoms, 84 k-points, spin-polarised, 6 steps): 62 min on 32 vCPUs (AMD EPYC).", "VASP, LAK single point with band energies (8 atoms, 630 k-points, bands at 290 k-points, spin-polarised): 10 min on 16 vCPUs (AMD EPYC).", "Together these used 93 vCPU-hours."]}}